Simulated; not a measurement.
{"material": "Al0.75Sc0.25N with Mg on 4.17% of the cation sites and Si on 4.17% of the cation sites, stress-free", "series": ["Wurtzites with 2 Mg on cation sites and 2 Si on cation sites, in a cell of 48 formula units, stress-free: the host changes", "Al0.75Sc0.25N with 2 Mg on cation sites and 2 X on cation sites, in a cell of 48 formula units, stress-free: the element X changes", "Al0.75Sc0.25N with n Mg on cation sites and n Si on cation sites, in a cell of 48 formula units, stress-free: the number n changes", "Al0.75Sc0.25N with 2 X on cation sites and 2 Si on cation sites, in a cell of 48 formula units, stress-free: the element X changes"], "method": "Plane-wave PAW DFT in our DFT code, with static nuclei, in a neutral periodic cell of 48 formula units, Al32Sc12Si2Mg2N48. Structures were searched with the learned potential PET-MAD, which also proposed the steps, and relaxed on r²SCAN+rVV10's forces at the k-point (¼, ¼, ¼). Values in r²SCAN, PBEsol and LDA are each relaxed again in that functional, on its own lattice, and HSE06's are single points on the r²SCAN+rVV10 structures. Energies, gaps and charges are taken on four k-points that include Γ, after a search for lower electronic states, which also tries spin in the main method, and in the others if the gap is narrow. A gap is between the last filled and the first empty level there, a defect's included. The smooth cutoff is centred at 570 eV, or 510 eV in HSE06. The cell's size and c/a are free, and it keeps its hexagonal shape. The cations are in one fixed quasi-random arrangement. Coordinations are Hoppe's effective ones, with their weighted bond lengths. The dopants' and vacancies' sites aren't searched again in the reversed state, so it can differ in energy. Uniform reversal is a climbing elastic band on which the columns of atoms along c are held in step. The atoms are otherwise free. A barrier is its top over the starting state. That top wasn't tested for a second unstable direction, so a lower way may lie beside it. The polarisation is half the charge that a reversal moves along c, by Berry phases. Those phases, and the images' and the reversed state's energies, are at (¼, ¼, ¼). The steepest slope is the field along c at which the band's own path would run downhill throughout. Nothing is relaxed in a field, so it only estimates the intrinsic coercive field. Real films switch by nuclei and moving walls, at lower fields. The free path holds no atoms, and its barrier depends on the cell's size. It was searched with PET-MAD, on which its way between the saddles rests. The other methods have only the saddle that is highest in the main one.", "known_errors": ["The checks against measurements give mean differences, for r²SCAN+rVV10 unless another method is named. Our marks were set beforehand. A value's is in brackets, and changes between compositions or stresses have to be within 50% of their size, with 80% going the right way.", "The polarisation, against the remanent one of AlScN, AlBN, AlYN, AlGdN, GaScN and ZnMgO films: 7% off on 15 values (mark 10%); the changes are 37% off; 6 of 6 go the right way. This met our marks.", "The steepest slope of a uniform reversal's energy against its polarisation, in stress-free cells, against alloy films' coercive fields: 4.0 times as large on 9 values (mark 50%). This missed our marks. In clamped AlScN it's 6 times. Films switch by nuclei and moving walls.", "That slope's relative changes, against those of coercive fields: the changes are 39% off; 12 of 14 go the right way. This met our marks.", "Barriers have no measured values. Other dopants weren't checked, nor the effects of vacancies.", "VASP's r²SCAN+rVV10 differs by 1% on 6 barriers (of 228 meV per formula unit on average).", "In undoped crystals, on 24 barriers (of 409 meV per formula unit on average), the differences from the RPA are 3% for r²SCAN+rVV10, 4% for r²SCAN, 8% for PBEsol, 4% for LDA and 2% for HSE06.", "The free path is searched twice, the second time harder, and the lower sound one is kept. ", "Our DFT code warns that the Berry phases' mesh is coarse, but 2×2×4 k-points changed 7 polarisations by 0.2% at most.", "Another quasi-random arrangement of the dopants changed 12 uniform barriers by 4% on average, and 19 meV per formula unit at most."], "starting_state": {"r²SCAN+rVV10": {"a_A": 3.224, "c_A": 4.996, "c_over_a": 1.55, "mean_u": 0.3915, "least_and_most_buckling_of_a_column_A": [0.33, 0.67], "volume_per_cation_site_A3": 22.48, "by_element": {"Al": {"coordination": 4.0, "bond_A": 1.9, "bader_charge_e": 2.5}, "Si": {"coordination": 4.0, "bond_A": 1.779, "bader_charge_e": 3.14}, "Sc": {"coordination": 4.0, "bond_A": 2.074, "bader_charge_e": 1.88}, "Mg": {"coordination": 4.0, "bond_A": 2.058, "bader_charge_e": 1.69}, "N": {"coordination": 3.7, "bond_A": 1.924, "bader_charge_e": -2.34}}}, "gap_eV": {"r²SCAN+rVV10": 3.53, "HSE06": 4.42}}, "uniform_reversal": {"by the layered hexagonal structure": {"motion": "Each buckled layer flattens, and buckles the other way.", "barrier_meV_per_formula_unit": {"r²SCAN+rVV10": 122.7, "r²SCAN": 132.1, "PBEsol": 90.2, "LDA": 84.2, "HSE06": 121.1}, "polarisation_uC_per_cm2": {"r²SCAN+rVV10": 116.3, "r²SCAN": 116.7, "PBEsol": 115.0, "LDA": 116.0}, "steepest_slope_as_a_field_there_and_back_MV_per_cm": {"r²SCAN+rVV10": [17.3, 16.8], "r²SCAN": [18.4, 17.9], "PBEsol": [13.5, 13.1], "LDA": [13.0, 12.6]}, "reversed_state's_energy_meV_per_formula_unit": {"r²SCAN+rVV10": 9.1, "r²SCAN": 9.0, "PBEsol": 8.0, "LDA": 8.3}, "r²SCAN+rVV10": {"anions'_mean_travel_against_the_cations_A": 1.082, "effective_charge_of_an_anion_over_that_travel_e": -3.02, "images": {"charge_switched_uC_per_cm2": [0.0, 7.6, 18.1, 33.4, 55.2, 84.8, 119.7, 151.7, 179.4, 200.0, 214.7, 224.8, 232.6], "energy_meV_per_formula_unit": [0.0, 8.4, 32.1, 68.0, 103.8, 118.8, 115.5, 122.3, 107.3, 73.1, 39.3, 17.4, 9.1], "largest_force_left_eV_per_A": 0.05}}, "top": {"r²SCAN+rVV10": {"a_A": 3.372, "c_A": 4.351, "c_over_a": 1.29, "mean_u": 0.5301, "least_and_most_buckling_of_a_column_A": [-0.16, -0.08], "volume_per_cation_site_A3": 21.42, "by_element": {"Al": {"coordination": 4.2, "bond_A": 1.943, "bader_charge_e": 2.51}, "Si": {"coordination": 4.0, "bond_A": 1.815, "bader_charge_e": 3.12}, "Sc": {"coordination": 4.7, "bond_A": 2.103, "bader_charge_e": 1.88}, "Mg": {"coordination": 4.4, "bond_A": 2.078, "bader_charge_e": 1.7}, "N": {"coordination": 4.2, "bond_A": 1.969, "bader_charge_e": -2.35}}}, "gap_eV": {"r²SCAN+rVV10": 2.35, "HSE06": 3.21}}}}, "lowest_free_path_found": {"search": "PET-MAD relaxed 10 paths, towards 1 reversed state. The one that was kept, by its r²SCAN+rVV10 top, began as the route by the layered hexagonal structure, taken by single columns. It has 18 high summits in PET-MAD, of which r²SCAN+rVV10 refined 1.", "barrier_meV_per_formula_unit": {"r²SCAN+rVV10": 77.1, "r²SCAN": 75.2, "PBEsol": 71.7, "LDA": 73.5, "HSE06": 73.9}, "r²SCAN+rVV10": {"barrier_eV_per_cell": 3.7, "barrier_over_the_lowest_uniform_one": 0.63, "columns_at_the_top": {"under a fifth of the way": 9, "on their way": 1, "over four fifths of the way": 14}}, "top": {"r²SCAN+rVV10": {"a_A": 3.25, "c_A": 4.962, "c_over_a": 1.527, "mean_u": 0.5232, "least_and_most_buckling_of_a_column_A": [-0.65, 0.6], "volume_per_cation_site_A3": 22.69, "by_element": {"Al": {"coordination": 3.9, "bond_A": 1.896, "bader_charge_e": 2.5}, "Si": {"coordination": 4.0, "bond_A": 1.773, "bader_charge_e": 3.15}, "Sc": {"coordination": 4.0, "bond_A": 2.075, "bader_charge_e": 1.89}, "Mg": {"coordination": 3.9, "bond_A": 2.049, "bader_charge_e": 1.69}, "N": {"coordination": 3.7, "bond_A": 1.921, "bader_charge_e": -2.34}}}, "gap_eV": {"r²SCAN+rVV10": 3.14, "HSE06": 3.99}}}, "changes": {"from": "AlN with Sc on 25% of the cation sites, stress-free", "the barrier to uniform reversal by the layered hexagonal structure, in meV per formula unit": {"r²SCAN+rVV10": 5.3, "r²SCAN": 5.3, "PBEsol": 4.8, "LDA": 4.4, "HSE06": 5.8, "methods_agree_on_the_sign": "yes"}, "the barrier on the lowest free path found, in meV per formula unit": {"r²SCAN+rVV10": 1.9, "r²SCAN": 2.0, "PBEsol": 0.3, "LDA": 0.1, "HSE06": 1.6, "methods_agree_on_the_sign": "too close to tell"}, "the polarisation that reverses by the layered hexagonal structure, in μC/cm²": {"r²SCAN+rVV10": -0.6, "r²SCAN": -0.6, "PBEsol": -0.6, "LDA": -0.6, "methods_agree_on_the_sign": "yes"}}, "r²SCAN+rVV10_structure_at_the_top_by_the_layered_hexagonal_structure": {"cell_A": [[10.115, 0.0, 0.0], [0.0, 11.68, 0.0], [0.0, 0.0, 8.702]], "fractional_positions": {"Al": "0.9973 0.0041 0.9617; 0.1565 0.2543 0.9722; 0.9978 0.1629 0.2133; 0.1636 0.4117 0.2134; 0.9965 0.0026 0.4671; 0.1572 0.2499 0.4578; 0.9968 0.1697 0.7154; 0.9978 0.4964 0.9738; 0.1599 0.9218 0.2184; 0.9980 0.5006 0.4554; 0.1583 0.7517 0.4588; 0.9949 0.6658 0.7144; 0.1582 0.9177 0.7103; 0.3288 0.1709 0.2144; 0.4986 0.4151 0.2097; 0.5051 0.2505 0.4608; 0.3258 0.4951 0.9643; 0.5060 0.7472 0.9551; 0.5029 0.9191 0.2161; 0.5069 0.7523 0.4739; 0.5071 0.9165 0.7134; 0.8391 0.2496 0.9619; 0.6723 0.1627 0.2216; 0.6721 0.9987 0.4634; 0.8357 0.2460 0.4683; 0.6720 0.1648 0.7090; 0.8356 0.7512 0.9607; 0.8398 0.9185 0.2209; 0.6704 0.4999 0.4651; 0.8373 0.7524 0.4675; 0.6789 0.6698 0.7127; 0.8377 0.9179 0.7083", "Si": "0.1513 0.4127 0.7134; 0.8393 0.4154 0.7096", "Sc": "0.1555 0.7513 0.9728; 0.3294 0.9985 0.9680; 0.5055 0.2495 0.9769; 0.3337 0.9988 0.4665; 0.3277 0.1741 0.7176; 0.5087 0.4181 0.7248; 0.3362 0.6677 0.2184; 0.3289 0.4915 0.4675; 0.3281 0.6702 0.7162; 0.6755 0.9953 0.9691; 0.8331 0.4091 0.2180; 0.6696 0.6722 0.2166", "Mg": "0.9967 0.6664 0.2151; 0.6752 0.5038 0.9677", "N": "0.9995 0.0047 0.2341; 0.1592 0.2488 0.2276; 0.0001 0.1656 0.4858; 0.1472 0.4083 0.4896; 0.9983 0.0062 0.7278; 0.1476 0.2643 0.7354; 0.9976 0.1669 0.9761; 0.1604 0.4169 0.9748; 0.0096 0.4940 0.2311; 0.1651 0.7618 0.2324; 0.9995 0.6612 0.4906; 0.1524 0.9143 0.4798; 0.9974 0.4883 0.7297; 0.1521 0.7568 0.7268; 0.9844 0.6553 0.9666; 0.1519 0.9249 0.9834; 0.3336 0.0042 0.2283; 0.5029 0.2468 0.2336; 0.3291 0.1827 0.4747; 0.5117 0.4120 0.4822; 0.3316 0.9918 0.7257; 0.5133 0.2436 0.7293; 0.3184 0.1767 0.9850; 0.4921 0.4237 0.9794; 0.3286 0.4828 0.2278; 0.5009 0.7632 0.2406; 0.3320 0.6735 0.4786; 0.5137 0.9152 0.4843; 0.3043 0.4856 0.7316; 0.5133 0.7524 0.7223; 0.3427 0.6601 0.9747; 0.5008 0.9055 0.9796; 0.6691 0.9997 0.2350; 0.8361 0.2354 0.2400; 0.6690 0.1649 0.4791; 0.8371 0.4140 0.4895; 0.6733 0.0014 0.7242; 0.8336 0.2588 0.7215; 0.6850 0.1697 0.9852; 0.8454 0.4070 0.9709; 0.6569 0.4939 0.2392; 0.8370 0.7627 0.2401; 0.6709 0.6651 0.4874; 0.8361 0.9199 0.4810; 0.6965 0.5012 0.7226; 0.8373 0.7555 0.7216; 0.6713 0.6785 0.9711; 0.8500 0.9106 0.9816"}}, "run_times": ["one route's r²SCAN+rVV10 relaxations and elastic bands in our DFT code, with starts and steps from PET-MAD (96 atoms): 816 s on 8 vCPUs (AMD EPYC 9755).", "a search for paths with PET-MAD, and its r²SCAN+rVV10 saddles in our DFT code, 2 runs (96 atoms): 2,745 to 8,284 s each on 16 vCPUs (AMD EPYC 9755).", "r²SCAN+rVV10 single points in our DFT code, with a search for lower electronic states and Bader charges (96 atoms): 632 s on 8 vCPUs (AMD EPYC 9755).", "the phases, bands and saddle relaxed again in r²SCAN, in our DFT code, with steps from PET-MAD (96 atoms): 456 s on 8 vCPUs (AMD EPYC 9755).", "r²SCAN single points in our DFT code, with a search for lower electronic states (96 atoms): 300 s on 8 vCPUs (AMD EPYC 9755).", "the phases, bands and saddle relaxed again in PBEsol, in our DFT code, with steps from PET-MAD (96 atoms): 393 s on 8 vCPUs (AMD EPYC 9755).", "PBEsol single points in our DFT code, with a search for lower electronic states (96 atoms): 93 s on 8 vCPUs (AMD EPYC 9755).", "the phases, bands and saddle relaxed again in LDA, in our DFT code, with steps from PET-MAD (96 atoms): 368 s on 8 vCPUs (AMD EPYC 9755).", "LDA single points in our DFT code, with a search for lower electronic states (96 atoms): 75 s on 8 vCPUs (AMD EPYC 9755).", "HSE06 single points in our DFT code, with a search for lower electronic states (96 atoms): 36 s on one H100.", "r²SCAN+rVV10 single points in our DFT code, with a search for lower electronic states and Berry phases (96 atoms): 489 s on 8 vCPUs (AMD EPYC 9755).", "r²SCAN single points in our DFT code, with a search for lower electronic states and Berry phases (96 atoms): 419 s on 8 vCPUs (AMD EPYC 9755).", "PBEsol single points in our DFT code, with a search for lower electronic states and Berry phases (96 atoms): 121 s on 8 vCPUs (AMD EPYC 9755).", "LDA single points in our DFT code, with a search for lower electronic states and Berry phases (96 atoms): 90 s on 8 vCPUs (AMD EPYC 9755)."]}